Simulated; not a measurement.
{"formula": "Li2ZnSnSe4", "space_group": "Pc", "property": "relaxed structure and ground state", "method": {"name": "MS2", "program": "VASP 6.6.1", "in_general": "The crystal is relaxed with density functional theory in VASP, a plane-wave PAW code, using MS2, a meta-GGA functional, with spin. DFT starts from a learned potential's guess (PET-MAD or PET-OMat) where that lies near the starting structure, and from the starting structure too where the guess goes far. A few collinear magnetic orders are tried wherever a moment survives, and the relaxation keeps the starting symmetry unless such an order lowers it. All this is at 0 K, for perfectly ordered crystals, without zero-point energy, spin–orbit coupling, a Hubbard U or long-range dispersion forces. VASP gives the energies, forces and stresses, and our own optimiser moves the atoms and the cell, with the stress corrected for the finite cutoff. In our tests, runs on one structure settled in states up to 0.17 eV per atom apart, and volumes were up to 8% too small."}, "structure": {"cell": {"a": 6.711, "b": 7.045, "c": 10.678, "beta": 128.87}, "sites": [["Li", "2a", 0, 0.1601, 0], ["Li", "2a", 0.2525, 0.3353, 0.7551], ["Zn", "2a", 0.7478, 0.3249, 0.251], ["Sn", "2a", 0.4993, 0.1725, 0.5029], ["Se", "2a", 0.1157, 0.181, 0.4988], ["Se", "2a", 0.3813, 0.3289, 0.2503], ["Se", "2a", 0.628, 0.1683, 0.0079], ["Se", "2a", 0.8708, 0.346, 0.7521]], "relaxed_in": "MS2", "starting_structure": "a measured one from the Crystallography Open Database", "before_relaxation": {"space_group": "Pc", "cell": {"a": 6.685, "b": 7.03, "c": 10.671, "beta": 128.74}, "sites": [["Li", "2a", 0, 0.159, 0], ["Li", "2a", 0.262, 0.3307, 0.766], ["Zn", "2a", 0.7396, 0.3249, 0.248], ["Sn", "2a", 0.4905, 0.1733, 0.4991], ["Se", "2a", 0.1115, 0.1819, 0.4969], ["Se", "2a", 0.3713, 0.329, 0.2493], ["Se", "2a", 0.6181, 0.165, 0.0036], ["Se", "2a", 0.8616, 0.343, 0.7473]]}}, "values": {"volume_Å3_per_atom": 24.57, "density_g_per_cm3": 4.34, "formation_energy_eV_per_atom": -0.857, "band_gap_eV": 2.04, "least_direct_gap_eV": 2.04, "magnetic_order": "none"}, "measured": ["Measured at an unlisted temperature: a = 6.685 Å, b = 7.030 Å, c = 10.671 Å and β = 128.74° (Zhang et al., Dalton Transactions, 2015; COD 7035178). The relaxed volume is 0.5% larger. In the measured cell, the relaxed fractional coordinates put every atom within 0.11 Å of its measured place."], "notes_on_the_results": {"notes": ["Relaxed Li₂ZnSnSe₄: space group Pc, 16 atoms in the primitive cell, 24.57 Å³ per atom, 4.34 g/cm³", "Neighbours: Li1 and Li2 have 4 Se at 2.52 to 2.57 Å [LiSe₄ tetrahedron, angles 106 to 113°]. Zn has 4 Se (1 at 2.43, 1 at 2.45 and 2 at 2.46 Å) [ZnSe₄ tetrahedron, angles 106 to 114°]. Sn has 4 Se (3 at 2.54 and 1 at 2.55 Å) [SnSe₄ tetrahedron]. Se1, Se2, Se3 and Se4 have 1 Zn at 2.43 to 2.46 Å, 2 Li at 2.52 to 2.57 Å and 1 Sn at 2.54 to 2.55 Å. The shortest Li–Zn distance is 4.00 Å.", "Formation energy: −0.857 eV per atom, from bcc Li (space group Im-3m), hcp Zn (space group P6_3/mmc), white Sn (space group I4_1/amd; MS2 puts this form 43 meV per atom lower than grey Sn) and trigonal Se (space group P3_121).", "Magnetism: no moments survive from a start with parallel spins.", "Band gap (MS2): 2.04 eV, direct, at Γ."]}, "run_times": {"this_calculation": ["VASP, MS2 single point (16 atoms, 12 k-points, spin-polarised, light settings): 12 min on 4 vCPUs (AMD EPYC).", "VASP, MS2 single point (16 atoms, 54 k-points): 5.4 min on 16 vCPUs (AMD EPYC).", "The learned potential PET-OMat, finite-difference Hessian to precondition DFT's relaxation (16 atoms): 11 s on 4 vCPUs (Intel Xeon).", "VASP, MS2 relaxation (16 atoms, 12 k-points, 3 steps): 6.6 min on 16 vCPUs (AMD EPYC).", "VASP, MS2 single point with band energies (16 atoms, 36 k-points, bands at 99 k-points): 50 min on 16 vCPUs (AMD EPYC).", "Together these used 17 vCPU-hours."]}}